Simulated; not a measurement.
{"formula": "Y2AlF9", "space_group": "P-3m1", "property": "phonon spectrum", "method": {"name": "harmonic phonons by finite displacements in r²SCAN", "program": "Our DFT code for the forces and phonopy 4.13 for the interpolation, with our own scripts for the force constants and sums", "known_error": "In our tests of r²SCAN, 11 of 136 crystals with a measured structure had an imaginary mode, and in 7 crystals whose lowest mode was at 20i to 73i cm⁻¹, VASP's lay within 9 cm⁻¹ of it."}, "notes": ["The force constants are from frozen waves at 4 distinct wavevectors, on a superlattice that is at least 11 Å across.", "The LO–TO splitting is from Born charges and ε∞ found by perturbation theory in our DFT code with r²SCAN.", "The optical frequencies at Γ are without the shift of the longitudinal modes.", "The zone's boundary is listed only where a wave doubles the cell.", "The dispersion's lines are in the reciprocal axes of the conventional cell, and run from Γ up to the wave that doubles the primitive cell. A point with * is interpolated, which is least sure for the lowest branches, and can make a real mode imaginary. At ζ = 0 the longitudinal modes have their shift for that direction.", "A negative frequency is an imaginary one.", "The remaining notes are on the crystal's structure and ground state.", "The gap of a halide in r²SCAN is typically 25 to 35% too narrow, by our tests."], "caution": "Some of these results are doubtful; see the notes after them.", "values": {"has_imaginary_modes": true, "most_imaginary_frequency_cm-1": -34, "most_imaginary_at": "A", "highest_frequency_cm-1": 694, "optical_frequencies_at_gamma_cm-1": [26, 53, 58, 58, 65, 65, 163, 163, 181, 188, 193, 193, 206, 206, 207, 224, 224, 253, 291, 291, 301, 421, 421, 427, 455, 455, 458, 458, 516, 578, 578, 639, 659], "highest_longitudinal_frequency_at_gamma_cm-1": 694, "frequencies_at_zone_boundary_cm-1": {"A": [-34, -21, -21, 69, 74, 74, 111, 111, 128, 137, 144, 144, 184, 184, 187, 190, 190, 231, 231, 239, 280, 292, 292, 294, 424, 424, 429, 447, 447, 465, 465, 577, 577, 618, 640, 694], "M": [-23, 72, 76, 89, 91, 114, 124, 134, 135, 139, 147, 147, 149, 176, 180, 196, 201, 205, 230, 248, 250, 278, 294, 301, 432, 433, 442, 446, 453, 466, 487, 573, 578, 589, 634, 672], "L": [39, 53, 55, 71, 84, 84, 119, 120, 140, 141, 144, 172, 173, 174, 191, 192, 205, 206, 230, 238, 250, 281, 282, 303, 427, 433, 450, 453, 455, 457, 505, 564, 576, 579, 634, 665]}, "dispersion_cm-1": {"(ζ, 0, 0)": {"ζ = 0": [0, 0, 0, 26, 53, 58, 58, 65, 70, 163, 164, 181, 188, 193, 204, 206, 207, 224, 224, 251, 253, 291, 291, 301, 421, 424, 427, 455, 455, 458, 493, 516, 578, 639, 659, 679], "ζ = 1/4*": [20, 57, 61, 69, 75, 77, 93, 96, 113, 151, 157, 172, 177, 188, 192, 195, 198, 204, 228, 241, 261, 285, 295, 296, 427, 430, 438, 449, 452, 463, 491, 536, 578, 634, 636, 675], "ζ = 1/2": [-23, 72, 76, 89, 91, 114, 124, 134, 135, 139, 147, 147, 149, 176, 180, 196, 201, 205, 230, 248, 250, 278, 294, 301, 432, 433, 442, 446, 453, 466, 487, 573, 578, 589, 634, 672]}, "(ζ, ζ, 0)": {"ζ = 0": [0, 0, 0, 26, 53, 58, 58, 65, 70, 163, 164, 181, 188, 193, 204, 206, 207, 224, 224, 251, 253, 291, 291, 301, 421, 424, 427, 455, 455, 458, 493, 516, 578, 639, 659, 679], "ζ = 1/3*": [57, 68, 68, 77, 81, 81, 121, 121, 124, 153, 153, 157, 169, 178, 178, 198, 198, 203, 250, 250, 251, 287, 287, 295, 429, 437, 437, 455, 457, 457, 515, 515, 575, 634, 644, 644], "ζ = 1/2": [-23, 72, 76, 89, 91, 114, 124, 134, 135, 139, 147, 147, 149, 176, 180, 196, 201, 205, 230, 248, 250, 278, 294, 301, 432, 433, 442, 446, 453, 466, 487, 573, 578, 589, 634, 672]}, "(0, 0, ζ)": {"ζ = 0": [0, 0, 0, 26, 53, 58, 58, 65, 65, 163, 163, 188, 193, 193, 203, 206, 206, 224, 224, 246, 253, 291, 291, 301, 421, 421, 428, 455, 455, 458, 458, 578, 578, 620, 639, 694], "ζ = 1/4*": [-21, 28, 28, 54, 54, 63, 70, 86, 86, 165, 165, 179, 179, 182, 187, 200, 200, 229, 229, 240, 269, 292, 292, 298, 423, 423, 429, 450, 450, 463, 463, 577, 577, 619, 640, 694], "ζ = 1/2": [-34, -21, -21, 69, 74, 74, 111, 111, 128, 137, 144, 144, 184, 184, 187, 190, 190, 231, 231, 239, 280, 292, 292, 294, 424, 424, 429, 447, 447, 465, 465, 577, 577, 618, 640, 694]}}, "density_of_states": {"bin_width_cm-1": 40, "percent_of_modes": [2, 10, 10, 9, 15, 7, 5, 8, 0, 0, 7, 10, 2, 3, 3, 5, 3, 0], "percent_imaginary": 0.5}, "mean_frequency_cm-1": null, "zero_point_energy_meV_per_atom": null, "vibrational_entropy_J_per_K_mol_atoms": null, "isochoric_heat_capacity_J_per_K_mol_atoms": null}, "structure": {"cell": {"a": 5.77, "c": 7.152}, "sites": [["Y", "2d", "1/3", "2/3", 0.309], ["Al", "1a", 0, 0, 0], ["F", "3f", 0.5, 0, 0.5], ["F", "6i", 0.1487, 0.8513, 0.1445]], "relaxed_in": "r²SCAN", "starting_structure": "a calculated one, made by putting other elements into a structure from the Materials Project or the Crystallography Open Database and relaxing it with the learned potential PET-OMat"}, "ground_state": {"method": "r²SCAN", "program": "our DFT code", "energy_above_hull_meV_per_atom": 73, "magnetic_order": "none"}, "notes_on_the_results": {"notes": ["There are imaginary modes at 2 of the 4 wavevectors that were calculated. The lowest calculated mode is 34i cm⁻¹ at A. It has 100% of its kinetic energy on F, and moves the atoms mostly perpendicular to c. F moves furthest. So the crystal would distort at 0 K, unless zero-point motion prevents it. Heat can make such a structure stable, which harmonic phonons can't show.", "The sums over the modes don't count as values, since they need every mode to be real. With every imaginary mode, which is 0.5% of all, taken as a real one of the same size, the sums over the zone give a mean frequency of 282 cm⁻¹, a zero-point energy of 52.4 meV per atom, and at 298 K an entropy of 26.3 and a heat capacity of 20.7 J/(K·mol of atoms). The lowest gap in the spectrum runs from 303 to 421 cm⁻¹.", "The remaining notes are on the crystal's structure and ground state.", "The crystal's relaxation began in space group P321 with 12 atoms in the primitive cell, and ended within 0.03 Å of the higher symmetry of space group P-3m1."]}, "run_times": {"this_property": ["Our DFT code, r²SCAN single point, 13 runs (12 atoms, 4×4×4 k-mesh): 10 to 23 s each on 4 vCPUs (AMD EPYC), summing to 3.8 min.", "Our DFT code, r²SCAN single point, 28 runs (24 atoms, 32 k-points): 11 to 18 s each on 16 vCPUs (AMD EPYC), summing to 6.7 min.", "Our DFT code, r²SCAN DFPT permittivity and Born charges with their ground state (12 atoms, 4×4×4 k-mesh, further k-points of its own for the field's response): 11 s on 16 vCPUs (AMD EPYC).", "phonopy, phonon spectrum and thermal properties from given force constants (12 atoms): 3 s on 4 vCPUs (AMD EPYC).", "phonopy, phonon density of states from given force constants (12 atoms): 2 s on 4 vCPUs (AMD EPYC).", "phonopy, phonon dispersion from given force constants (12 atoms): 2 s on 4 vCPUs (AMD EPYC).", "Together these used 2.1 vCPU-hours."]}}